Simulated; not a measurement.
{"formula": "Li3Pu3VS8", "space_group": "R-3m", "property": "orbital make-up of the electronic states", "method": {"name": "r²SCAN, with Löwdin's projections of the states", "program": "our DFT code", "known_error": "In our tests on 61 crystals, our DFT code and VASP agreed within 0.05 eV on a centre and 1 point on a share nine times in ten, but another choice of orbitals often changes a share by 10 to 60% of itself, and typically moves a centre by 0.1 eV, or by 0.3 for an early metal's d and 0.7 for a metal's p."}, "notes": ["Our DFT code projects the states on free atoms' orbitals, made orthogonal by Löwdin's method, and our own script averages over energy, so counts and shares are approximate.", "A shell's centre is the mean energy of the middle 80% of its filled states, over all its element's atoms, and its marks are the means around their 10% and 90% points. Its count includes its share of the bonds, so a formally empty shell has one too.", "Energies are from the Fermi level, and states are counted down to −12 eV, or −17 for Pu 6d, V 3d and S 3p. A shell may have gaps between its marks, so its centre is a mean and needn't be a level. Weight in a distant band can pull a mark far out, and the centre too.", "In reality the 5f states of Pu are much changed by spin–orbit coupling and by correlation, which are left out, so their figures are only a rough guide.", "Densities of states are of both spins, and are converged to about 5%, except beside narrow peaks and in dips. Those at the Fermi level are averaged over about 0.1 eV, so beside a steep edge they take in its tail.", "The rest of the states lies in shells that aren't named, such as most elements' outer s, or in no orbital, as between the atoms. Most metals' empty p shells aren't projected on, so their neighbours' counts and shares take in part of that weight.", "The d shell of Pu is wide enough to take in part of the neighbours' states, so its weight in the filled states and at the Fermi level can be too high.", "The remaining notes are on the crystal's structure and ground state.", "A partly filled 5f shell has several states in r²SCAN, and a calculation can end in one that is up to 0.1 eV per atom above the lowest, with another gap and another ranking of the magnetic orders.", "r²SCAN puts the filled 5f levels of plutonium too high and the empty ones too low, which can close a gap, and then makes its magnetic order unreliable.", "Without a U, r²SCAN can turn an insulating sulfide or selenide with moments into a metal, as r²SCAN did GaV₄S₈ in our tests, though most such metals had no gap in HSE06 either.", "r²SCAN can give a metal moments that are too large, or that the real one lacks, and can choose the wrong order."], "caution": "The crystal's structure or ground state is in some doubt; see the notes after the results.", "values": {"filled_shells": {"Pu 6d": {"electrons_per_atom": 2.2, "centre_eV": null, "lower_mark_eV": null, "upper_mark_eV": -2.2}, "Pu 5f": {"electrons_per_atom": 5.3, "centre_eV": -1.3, "lower_mark_eV": -2.7, "upper_mark_eV": -0.3}, "V 3d": {"electrons_per_atom": 3.6, "centre_eV": -2.02, "lower_mark_eV": -4.7, "upper_mark_eV": -0.4}, "S 3p": {"electrons_per_atom": 4.7, "centre_eV": -3.08, "lower_mark_eV": -4.5, "upper_mark_eV": -1.7}}, "states_at_the_fermi_level_per_eV_per_atom": 0.49, "mean_states_per_eV_per_atom_in_ranges_from_the_fermi_level": {"−1.5 to 0 eV": 0.71, "−0.3 to 0 eV": 0.46, "0 to 0.3 eV": 0.4, "0 to 1.5 eV": 0.39}, "shares_at_the_fermi_level_percent": {"Pu 5f": 93, "S 3p": 3, "V 3d": 2, "Pu 6d": 2, "the rest": 1}, "states_at_the_fermi_level_per_eV_per_atom_of_its_element": {"Pu 6d": 0.037, "Pu 5f": 2.27, "V 3d": 0.15, "S 3p": 0.023}}, "structure": {"cell": {"a": 7.807, "c": 18.238}, "sites": [["Li", "9d", 0.5, 0, 0.5], ["Pu", "9e", 0.5, 0, 0], ["V", "3a", 0, 0, 0], ["S", "6c", 0, 0, 0.2475], ["S", "18h", 0.1523, 0.8477, 0.0773]], "relaxed_in": "r²SCAN", "starting_structure": "a calculated one from the Alexandria database"}, "ground_state": {"method": "r²SCAN", "program": "our DFT code", "energy_above_hull_meV_per_atom": 29, "magnetic_order": "ferromagnetic", "kind_of_order_is_decided_in_this_method": false}, "notes_on_the_results": {"notes": ["Part of Pu 6d lies far down, among the s bands, which pull its lower mark down to −12.9 eV, and can pull its centre too, which comes out at −5.35 eV, so neither is given as a value.", "Within 1.5 eV of the Fermi level the density of states, per eV and atom and averaged over about 0.1 eV, is highest (1.39) at −1.15 eV. It stays above half of that from −1.53 to −0.93 eV, which reaches beyond those 1.5 eV. Within 1.5 eV of the Fermi level it is lowest (0.038) at +1.15 eV.", "The remaining notes are on the crystal's structure and ground state.", "The ground state's moments on plutonium are the spins alone, without the orbital moments that spin–orbit coupling brings. The real moments on plutonium, and their order, may be quite different, or they may vanish.", "The magnetic order is undecided, since the lowest states are too close to rank with confidence.", "The V ions lie on a symmetry axis and, by a rough count from the net moment, may have their d level partly filled, and no run started from a Jahn–Teller distortion that alternates from ion to ion. So r²SCAN could have missed a gap that needs such a distortion, or an order of the orbitals or charges.", "Spin–orbit coupling takes the ground state's density of states at the Fermi level from 0.49 to 0.61 per eV per atom."]}, "run_times": {"this_property": ["Our DFT code, r²SCAN single point with density of states (15 atoms, 6×6×6 k-mesh, 11×11×11 k-mesh for the density of states, spin-polarised): 2.2 min on 16 vCPUs (Intel Xeon)."]}}